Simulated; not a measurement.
{"formula": "Cu2U3O8(CO3)2(OH)2·4H2O", "space_group": "P-1", "property": "magnetic ground state among collinear orders", "method": {"name": "r²SCAN+U+rVV10 (U = 3 eV on Cu)", "program": "dft", "known_error": "It can choose the wrong order, or give one to a crystal that really has none, and on three antiferromagnets of divalent Cu in our tests, r²SCAN with a U made the strongest coupling 1.3 to 1.9 times the measured one."}, "notes": ["The moments are spins alone, and a site's is that within a sphere whose radius is about 0.4 of its atom's shortest bond.", "A label such as O2 counts that element's sites, in the structure's order.", "The values with spin–orbit coupling rest on a further run, with no atom moved and the spins started along c. All the others leave it out.", "In our tests on ten oxides and oxychlorides of divalent Cu, the gap in r²SCAN with a U missed measured ones by 0.4 eV on average, and was from 1.0 too narrow to 0.4 too wide.", "With spin–orbit coupling a gap in r²SCAN+U+rVV10 is usually too narrow, so it needn't be nearer the real one than the gap without."], "caution": "Some of these results are doubtful; see the notes after them.", "structure": {"cell": {"a": 6.898, "b": 7.715, "c": 7.722, "alpha": 90.09, "beta": 94.32, "gamma": 91.59}, "sites": [["Cu", "2i", 0.2643, 0.4939, 0.4965], ["U", "1a", 0, 0, 0], ["U", "2i", 0.4834, 0.8033, 0.862], ["H", "2i", 0.1667, 0.2206, 0.6685], ["H", "2i", 0.1826, 0.7741, 0.3207], ["H", "2i", 0.3234, 0.8226, 0.4875], ["H", "2i", 0.3679, 0.1837, 0.6], ["H", "2i", 0.4742, 0.4597, 0.7573], ["C", "2i", 0.0278, 0.3187, 0.23], ["O", "2i", -0.0045, 0.8627, 0.1946], ["O", "2i", 0.0359, 0.4455, 0.3345], ["O", "2i", 0.1352, 0.742, 0.8409], ["O", "2i", 0.178, 0.2392, 0.1857], ["O", "2i", 0.2511, 0.2495, 0.5749], ["O", "2i", 0.2865, 0.7311, 0.4022], ["O", "2i", 0.3154, 0.991, 0.0129], ["O", "2i", 0.4452, 0.9318, 0.665], ["O", "2i", 0.4615, 0.5592, 0.679], ["O", "2i", 0.4819, 0.3268, 0.9459]], "relaxed_in": "r²SCAN+U+rVV10 (U = 3 eV on Cu)", "starting_structure": "a calculated one from the Materials Project"}, "values": {"magnetic_order": "ferromagnetic", "kind_of_order_is_decided_in_this_method": false, "net_moment_μB_per_formula_unit": 2.0, "magnetisation_T": 0.057, "site_moments_μB": {"Cu": 0.75, "O2": 0.04}, "with_spin_orbit": {"sizes_of_spin_moments_μB": {"Cu": 0.75}, "net_spin_moment_μB_per_formula_unit": 2.0}, "without_it_on_the_same_k_points": {"sizes_of_spin_moments_μB": {"Cu": 0.75}, "net_spin_moment_μB_per_formula_unit": 2.0}, "list_of_orders": [{"order": "spins opposed in all of the Cu–Cu pairs at 3.25 Å, none at 3.65 Å and all at 7.72 Å", "energy_meV_per_magnetic_atom": -0.1}, {"order": "spins opposed in all of the Cu–Cu pairs at 3.25 Å, none at 3.65 Å and none at 7.72 Å", "energy_meV_per_magnetic_atom": -0.1}, {"order": "spins opposed in all of the Cu–Cu pairs at 3.25 Å, none at 3.65 Å and half at 7.72 Å", "energy_meV_per_magnetic_atom": -0.1}, {"order": "spins opposed in none of the Cu–Cu pairs at 3.25 Å, none at 3.65 Å and half at 7.72 Å", "energy_meV_per_magnetic_atom": -0.1}, {"order": "parallel spins", "energy_meV_per_magnetic_atom": 0}]}, "ground_state": {"method": "r²SCAN+U+rVV10", "program": "dft", "energy_above_hull_meV_per_atom": 0}, "notes_on_the_results": {"notes": ["By their coarse meshes of k-points, the list's energies can be several meV off.", "The lowest orders that were compared lie within 1 meV per magnetic atom of each other, so in this method the crystal would order only below about 10 K, if at all, unless other pairs of spins couple more strongly.", "The magnetic order is undecided, since the lowest states are too close to rank with confidence. One of them has opposed spins and no net moment, and the values are for another.", "No state is clearly lower than this one, of those found from 17 collinear starts. The list's distances and energies, per Cu, are from rougher runs with fewer k-points, on the structure relaxed from parallel spins. With the full k-points, and relaxed only where that promised a gain, the best other state lies 0.1 meV per Cu lower. That is so slight that parallel spins are shown by convention. The gap depends on the order: in r²SCAN+U+rVV10 and on the same k-points, another state, with opposed spins and no net moment, has a gap that is 0.05 eV wider. The list leaves out further states, from 0.0 up.", "The electrons with a U may settle in several states, and this is the lowest that a search found in this cell."]}}